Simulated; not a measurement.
{"formula": "ZrPtSn", "space_group": "F-43m", "property": "Mössbauer parameters", "of": {"nucleus": "119Sn"}, "method": {"name": "r²SCAN", "program": "dft", "known_error": "In our tests its isomer shifts missed 27 measured ones by 0.12 mm/s on average, and its splittings were typically a quarter off, and too large for tin(II)."}, "notes": ["The parameters are for atoms at rest. Velocities are for the γ ray of 23.87 keV.", "The isomer shift is against CaSnO₃ or SnO₂, from the density at the nucleus by a straight line that is fitted to the measured shifts of 27 sites. How well it ranks similar crystals hasn't been tested.", "The values leave out spin–orbit coupling.", "The remaining notes are on the crystal's structure and ground state.", "In an intermetallic compound, boride, carbide or silicide of a transition metal, the gap in r²SCAN can be too wide as well as too narrow.", "With spin–orbit coupling a gap in r²SCAN is usually too narrow, so it needn't be nearer the real one than the gap without."], "values": {"sites": {"Sn": {"isomer_shift_mm_per_s": 1.49, "quadrupole_splitting_mm_per_s": 0}}}, "structure": {"cell": {"a": 6.378}, "sites": [["Zr", "4a", 0, 0, 0], ["Pt", "4c", 0.25, 0.25, 0.25], ["Sn", "4b", 0.5, 0.5, 0.5]], "relaxed_in": "r²SCAN", "starting_structure": "a calculated one from the Materials Project"}, "ground_state": {"method": "r²SCAN", "program": "dft", "energy_above_hull_meV_per_atom": 0, "magnetic_order": "none"}, "notes_on_the_results": {"notes": ["By Löwdin's projections, Sn's valence shell holds 1.40 s and 3.15 p electrons. These counts move charge from anions to cations, so they compare only between sites with like neighbours, and to about 0.03 electron. In a few test crystals an s electron was worth about +3.6 mm/s of shift, and a p electron −0.4."]}, "run_times": {"this_property": ["r²SCAN single point with electric field gradients (3 atoms, 8×8×8 k-mesh): 4 s on 4 vCPUs (AMD EPYC).", "r²SCAN single point (3 atoms, 8×8×8 k-mesh): 4 s on 4 vCPUs (AMD EPYC).", "Together these used 32 vCPU-seconds."]}}